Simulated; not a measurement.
{"formula": "Bi3FeCr2O12", "space_group": "C2/c", "property": "Bader charges", "method": {"name": "r²SCAN+U (U = 2.5 eV on Fe and 1 eV on Cr), with Bader's analysis of the density", "program": "our DFT code", "known_error": "In our tests on over 100 crystals, our DFT code's and VASP's mean charges of an element differed by 0.01 e in the median, and by about 0.3 e at most, in perchlorates, where our DFT code's match a calculation with all the electrons."}, "notes": ["Sites are numbered by element in the order of the structure's list, and are given only where an element's atoms differ by 0.05 e or more.", "A Bader charge is not an oxidation state: in a salt it's usually smaller, and in an alloy it also counts how the atoms share the space.", "Our own script averages the atoms' charges, and gives any maximum of the density on a bond between two like atoms of a non-metal or metalloid to those atoms.", "The values leave out spin–orbit coupling.", "The remaining notes are on the crystal's structure and ground state.", "In our tests on oxides, the gap in r²SCAN with a U missed measured ones by 0.5 eV on average, and was about as often too wide as too narrow.", "r²SCAN+U can choose the wrong magnetic order, or give one to a crystal that really has none."], "structure": {"cell": {"a": 16.467, "b": 11.802, "c": 5.148, "beta": 105.66}, "sites": [["Bi", "4e", 0, 0.1621, 0.25], ["Bi", "8f", 0.1574, 0.3853, 0.4141], ["Fe", "4e", 0, 0.6067, 0.25], ["Cr", "8f", 0.1655, 0.1304, 0.9269], ["O", "8f", 0.0482, 0.3025, 0.5224], ["O", "8f", 0.0897, 0.0559, 0.7386], ["O", "8f", 0.0896, 0.4622, 0.0242], ["O", "8f", 0.1215, 0.2119, 0.1279], ["O", "8f", 0.208, 0.2058, 0.7337], ["O", "8f", 0.2404, 0.0513, 0.1173]], "relaxed_in": "r²SCAN+U (U = 2.5 eV on Fe and 1 eV on Cr)", "starting_structure": "a guess, made by putting other elements into another crystal's structure, and relaxing or resizing it with learned potentials"}, "values": {"mean_charges_e": {"Bi": 2.07, "Fe": 1.89, "Cr": 2.21, "O": -1.04}, "charges_of_unlike_sites_e": {"O1": -1.23, "O2": -0.87, "O3": -1.25, "O4": -1.06, "O5": -0.91, "O6": -0.95}, "mean_basin_volumes_Å3": {"Bi": 17.5, "Fe": 8.9, "Cr": 6.8, "O": 13.8}}, "ground_state": {"method": "r²SCAN+U", "program": "our DFT code", "energy_above_hull_meV_per_atom": 0, "magnetic_order": "antiferromagnetic"}, "run_times": {"this_property": ["Our DFT code, r²SCAN+U single point with Bader charges (72 atoms, 48 k-points, spin-polarised): 5.3 min on 16 vCPUs (AMD EPYC)."]}}